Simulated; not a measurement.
{"formula": "Fe3S8", "space_group": "R-3", "property": "magnetic ground state among collinear orders", "method": {"name": "r²SCAN", "program": "dft", "known_error": "On metals of V to Ni other than oxides and halides in our tests, it told rightly whether a magnet has a net moment or is an antiferromagnet in 82 of 96, made strong magnets' net moments 14% too large on average, and gave moments to 13 of 22 that have no magnetic order. Its competing phases and elements may have used any of our builds. Put on one zero, their energies agreed within 0.13 meV per atom in nine of ten, but about one magnetic run in fifty ended in another state."}, "notes": ["The moments are spins alone, and a site's is that within a sphere whose radius is about 0.4 of its atom's shortest bond.", "A label such as S1 counts that element's sites, in the structure's order.", "Without a U, r²SCAN can turn an insulating sulfide or selenide with moments into a metal, as r²SCAN did GaV₄S₈ in our tests, though most such metals had no gap in HSE06 either.", "r²SCAN can give a metal moments that are too large, or that the real one lacks, and can choose the wrong order."], "caution": "Some of these results are doubtful; see the notes after them.", "values": {"magnetic_order": "ferromagnetic", "kind_of_order_is_decided_in_this_method": true, "net_moment_μB_per_formula_unit": 2.0, "magnetisation_T": 0.14, "site_moments_μB": {"Fe": 0.55, "S1": -0.04, "S2": 0.04}, "spin_polarisation_at_fermi_level_percent": -100, "whole_band_gap_of_the_insulating_spin_eV": 0.95, "list_of_orders": [{"order": "parallel spins", "energy_meV_per_magnetic_atom": 0}, {"order": "spins opposed in 1/6 of the Fe–Fe pairs at 3.87 Å and 1/3 at 3.89 Å", "energy_meV_per_magnetic_atom": 17.7}, {"order": "spins opposed in 1/3 of the Fe–Fe pairs at 3.87 Å and 1/3 at 3.89 Å", "energy_meV_per_magnetic_atom": 17.8}, {"order": "spins opposed in none of the Fe–Fe pairs at 3.87 Å and all at 3.89 Å (0.8 μB on only 2/3 of the Fe)", "energy_meV_per_magnetic_atom": 21}, {"order": "spins opposed in all of the Fe–Fe pairs at 3.87 Å and all at 3.89 Å (0.9 μB on only 2/3 of the Fe)", "energy_meV_per_magnetic_atom": 30}]}, "structure": {"cell": {"a": 7.786, "c": 9.434}, "sites": [["Fe", "9d", 0.5, 0, 0.5], ["S", "6c", 0, 0, 0.115], ["S", "18f", 0.0204, 0.2726, 0.3654]], "relaxed_in": "r²SCAN", "starting_structure": "a calculated one from the Alexandria database"}, "ground_state": {"method": "r²SCAN", "program": "dft", "energy_above_hull_meV_per_atom": 77}, "notes_on_the_results": {"notes": ["By their coarse meshes of k-points, the list's energies can be several meV off.", "The polarisation is averaged over about 0.1 eV, and is negative since it favours the minority spin.", "This is the lowest state found from 14 collinear starts. The list's distances and energies, per Fe, are from rougher runs with fewer k-points, on the structure relaxed from parallel spins. With the two compared states relaxed and with the full k-points, the best other state (spins opposed in 1/3 of the pairs at 3.87 Å and 1/3 at 3.89 Å) lies 14.4 meV per Fe higher. The list leaves out further states, from +24 up.", "It is a half-metal, with its gap in the majority spin."]}}